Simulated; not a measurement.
{"series": "F, at the dangling bond that H168 leaves in a stack of Si₃N₄ on the polar faces of Al₀.₂₅Ga₀.₇₅N, and in stacks of the same bonding, by the channel's share of Al", "what_changes": "the channel's share of Al", "about": "These values are gathered from the members' own records, and the series may have further members that aren't given here. A pair of members is compared in the methods that have both. The methods disagree on it if two put it in opposite orders, each by more than any stated margin, and it's otherwise too close to tell if one is within that margin. Signs are counted likewise. A percentage is null where the mean size is within the margin. Agreement between methods doesn't show that they're right.", "quantities": [{"quantity": "the binding energy against the free atoms or radicals, in eV, with the Fermi level at mid-gap in the material that each member names", "methods_and_checks": [{"for": ["0%: a dangling bond on Si, backed by three N, with GaN"], "about": "Plane-wave PAW DFT, with waves that fade out about a cutoff of 510 eV and end at 561, the one k-point (¼, ¼, ¼) and 0.01 eV of Gaussian smearing. The meta-GGA r²SCAN and the screened hybrid HSE06 each relaxed all the atoms, at a fixed lattice. The learned potential PET-MAD proposed the forms. Each defect is in its lowest held charge, and a group such as OH is whole unless a note says otherwise. A layer's band edges are calculated apart, in the same functional on a k-mesh, and lined up by the potential at its inner atoms. They are the bulk material's, and lack a thin layer's confinement, though a monolayer's are those of the lone sheet. A crystal's have r²SCAN's shift from spin–orbit coupling, which nothing else has, and a glass's lie in the tails of its bands. Against 10 measured activation energies of H₂'s reaction with dangling bonds and of the H's loss, with zero-point terms, HSE06 was 0.35 eV off on average (16% of their size). That missed our marks, but beat predicting no change between like cases. The others' mean misses were: HISS 0.36 eV (17%), r²SCAN 0.39 eV (18%). At the Si and Ge of a channel, its barriers counted from H₂ in the gas were on average 0.33 eV too low (21%), and its energies to free an H atom 0.48 eV too high (18%). Some of the measured barriers count from H₂ dissolved in the oxide, which could move that first error by 0.1 eV (6%) either way. Those are all in Si, SiGe, SiC or SiO₂, and no other material's, passivant's or step's energy was checked. r²SCAN's anharmonic X–H stretches were on average 2.6% from 12 measured ones, some of them on free surfaces. That failed our check, as it did no better between like cases than predicting no change. Against 10 measured levels of dangling bonds at Si and SiC under SiO₂, HSE06 was 0.58 eV off on average (28% of the gap). That failed our check, as it did no better between like cases than predicting no change. On Si its +1/0 levels were on average 0.31 eV too low (28%), and its 0/−1 levels 0.13 eV too high (12%). On SiC those of a C adatom over a second-layer C, which may not be the measured centre, were 2.01 eV too high (62%). On the hollow site, which was tried afterwards, its +1/0 level was 0.43 eV too low (13%), and its 0/−1 level 0.92 eV too high (28%). Against 46 measured levels of main-group defects in bulk crystals, placed in the middle of such stacks' channels, HSE06 gave a value for 43, and was 0.13 eV off on average (7% of the gap). That missed our marks, but beat predicting no change between like cases. Against 24 measured levels of transition metals placed likewise, HSE06 was 0.18 eV off on average (13% of the gap). That passed our check. Against 9 measured levels in insulators, which are less surely assigned, HSE06 gave a value for 7, and was 0.54 eV off on average (8% of the insulator's calculated gap), mostly too low. That missed our marks, but beat predicting no change between like cases. Against 36 measured valence offsets at insulators, HSE06 was 0.73 eV off on average (36% of their size), mostly too low. That missed our marks, but beat predicting no change between like cases. HSE06's isotropic hyperfine couplings were a median of 22% from 9 measured ones. That missed our marks, but beat predicting no change between like cases. For Si₃N₄ on the polar faces of GaN, the HSE06 barrier for holes from amorphous Si₃N₄ into GaN, at its (0001) face, is 0.10 eV (23%) over the median of 4 laboratories' measurements, which span 1.6 eV. For Si₃N₄ on the polar faces of GaN, the HSE06 barrier for holes from GaN into amorphous Si₃N₄, at its (000-1) face, is 0.51 eV (11% of the latter layer's calculated gap) under the median of 2 laboratories' measurements. At the nitride's K centre (a dangling bond on Si with three N behind it), HSE06 had the neutral's spin on that Si, as measured, at 6 of 6 sites, and the measured negative U at 2 of 6 sites (with no value at 1). The mean of its two levels was 1.22 eV too low (27% of the gap). This is no independent check. "}, {"for": ["25%: a dangling bond on Si, backed by three N, with Al₀.₂₅Ga₀.₇₅N"], "about": "Plane-wave PAW DFT, with waves that fade out about a cutoff of 510 eV and end at 561, the one k-point (¼, ¼, ¼) and 0.01 eV of Gaussian smearing. The meta-GGA r²SCAN and the screened hybrid HSE06 each relaxed all the atoms, at a fixed lattice. The learned potential PET-MAD proposed the forms. Each defect is in its lowest held charge, and a group such as OH is whole unless a note says otherwise. A layer's band edges are calculated apart, in the same functional on a k-mesh, and lined up by the potential at its inner atoms. They are the bulk material's, and lack a thin layer's confinement, though a monolayer's are those of the lone sheet. A crystal's have r²SCAN's shift from spin–orbit coupling, which nothing else has, and a glass's lie in the tails of its bands. Against 10 measured activation energies of H₂'s reaction with dangling bonds and of the H's loss, with zero-point terms, HSE06 was 0.35 eV off on average (16% of their size). That missed our marks, but beat predicting no change between like cases. The others' mean misses were: HISS 0.36 eV (17%), r²SCAN 0.39 eV (18%). At the Si and Ge of a channel, its barriers counted from H₂ in the gas were on average 0.33 eV too low (21%), and its energies to free an H atom 0.48 eV too high (18%). Some of the measured barriers count from H₂ dissolved in the oxide, which could move that first error by 0.1 eV (6%) either way. Those are all in Si, SiGe, SiC or SiO₂, and no other material's, passivant's or step's energy was checked. r²SCAN's anharmonic X–H stretches were on average 2.6% from 12 measured ones, some of them on free surfaces. That failed our check, as it did no better between like cases than predicting no change. Against 10 measured levels of dangling bonds at Si and SiC under SiO₂, HSE06 was 0.58 eV off on average (28% of the gap). That failed our check, as it did no better between like cases than predicting no change. On Si its +1/0 levels were on average 0.31 eV too low (28%), and its 0/−1 levels 0.13 eV too high (12%). On SiC those of a C adatom over a second-layer C, which may not be the measured centre, were 2.01 eV too high (62%). On the hollow site, which was tried afterwards, its +1/0 level was 0.43 eV too low (13%), and its 0/−1 level 0.92 eV too high (28%). Against 46 measured levels of main-group defects in bulk crystals, placed in the middle of such stacks' channels, HSE06 gave a value for 43, and was 0.13 eV off on average (7% of the gap). That missed our marks, but beat predicting no change between like cases. Against 24 measured levels of transition metals placed likewise, HSE06 was 0.18 eV off on average (13% of the gap). That passed our check. Against 9 measured levels in insulators, which are less surely assigned, HSE06 gave a value for 7, and was 0.54 eV off on average (8% of the insulator's calculated gap), mostly too low. That missed our marks, but beat predicting no change between like cases. Against 36 measured valence offsets at insulators, HSE06 was 0.73 eV off on average (36% of their size), mostly too low. That missed our marks, but beat predicting no change between like cases. HSE06's isotropic hyperfine couplings were a median of 22% from 9 measured ones. That missed our marks, but beat predicting no change between like cases. For Si₃N₄ on the polar faces of Al₀.₂₅Ga₀.₇₅N, the HSE06 barrier for holes from Al₀.₂₅Ga₀.₇₅N into amorphous Si₃N₄, at its (0001) face, is 0.83 eV (19% of the latter layer's calculated gap) under one laboratory's measurement. For Si₃N₄ on the polar faces of Al₀.₂₅Ga₀.₇₅N, the HSE06 barrier for electrons from Al₀.₂₅Ga₀.₇₅N into amorphous Si₃N₄, at its (0001) face, is 0.70 eV (94%) over one laboratory's measurement. At the nitride's K centre (a dangling bond on Si with three N behind it), HSE06 had the neutral's spin on that Si, as measured, at 6 of 6 sites, and the measured negative U at 2 of 6 sites (with no value at 1). The mean of its two levels was 1.22 eV too low (27% of the gap). This is no independent check. "}], "members": [{"member": "0%: a dangling bond on Si, backed by three N, with GaN", "note": "At mid-gap HSE06 has the charge +1 when bare, and 0 with the passivant. The stack was built round an H atom at this site, so a larger passivant may have less room than one that was there as the insulator grew. With the passivant: In HSE06's charge +2 the stack's own anions have bonded to each other (N259–N273), which takes two holes. A level that makes such a bond may be the stack's own, and the search reaches it beside only some defects. ", "HSE06": 5.15, "HISS": 5.45, "r²SCAN": 5.59}, {"member": "25%: a dangling bond on Si, backed by three N, with Al₀.₂₅Ga₀.₇₅N", "note": "At mid-gap HSE06 has the charge +1 when bare, and 0 with the passivant. The stack was built round an H atom at this site, so a larger passivant may have less room than one that was there as the insulator grew. With the passivant: In HSE06's charge +2 the stack's own anions have bonded to each other (N259–N273), which takes two holes. A level that makes such a bond may be the stack's own, and the search reaches it beside only some defects. ", "HSE06": 5.21, "HISS": 5.49, "r²SCAN": 5.67}], "agreement": {"margin": 0.05, "all methods": {"on_each_member's_sign": {"agree": 2, "disagree": 0}, "on_each_pair's_order": {"agree": 0, "disagree": 0, "too_close_to_tell": 1}}, "HISS against HSE06": {"on_each_member's_sign": {"agree": 2, "disagree": 0}, "on_each_pair's_order": {"agree": 0, "disagree": 0, "too_close_to_tell": 1}, "mean_difference": 0.29, "mean_absolute_difference_as_percent_of_the_mean_size": 5.6, "mean_absolute_difference_in_changes_between_members_as_percent_of_their_mean_size": 33.3}, "r²SCAN against HSE06": {"on_each_member's_sign": {"agree": 2, "disagree": 0}, "on_each_pair's_order": {"agree": 1, "disagree": 0}, "mean_difference": 0.45, "mean_absolute_difference_as_percent_of_the_mean_size": 8.7, "mean_absolute_difference_in_changes_between_members_as_percent_of_their_mean_size": 33.3}}}, {"quantity": "the energy that passivation takes up, in eV, with atoms exchanged with their elements and the Fermi level at mid-gap in the material that each member names", "methods_and_checks": [{"for": ["0%: a dangling bond on Si, backed by three N, with GaN"], "about": "Plane-wave PAW DFT, with waves that fade out about a cutoff of 510 eV and end at 561, the one k-point (¼, ¼, ¼) and 0.01 eV of Gaussian smearing. The meta-GGA r²SCAN and the screened hybrid HSE06 each relaxed all the atoms, at a fixed lattice. The learned potential PET-MAD proposed the forms. Each defect is in its lowest held charge, and a group such as OH is whole unless a note says otherwise. A layer's band edges are calculated apart, in the same functional on a k-mesh, and lined up by the potential at its inner atoms. They are the bulk material's, and lack a thin layer's confinement, though a monolayer's are those of the lone sheet. A crystal's have r²SCAN's shift from spin–orbit coupling, which nothing else has, and a glass's lie in the tails of its bands. Against 10 measured activation energies of H₂'s reaction with dangling bonds and of the H's loss, with zero-point terms, HSE06 was 0.35 eV off on average (16% of their size). That missed our marks, but beat predicting no change between like cases. The others' mean misses were: HISS 0.36 eV (17%), r²SCAN 0.39 eV (18%). At the Si and Ge of a channel, its barriers counted from H₂ in the gas were on average 0.33 eV too low (21%), and its energies to free an H atom 0.48 eV too high (18%). Some of the measured barriers count from H₂ dissolved in the oxide, which could move that first error by 0.1 eV (6%) either way. Those are all in Si, SiGe, SiC or SiO₂, and no other material's, passivant's or step's energy was checked. r²SCAN's anharmonic X–H stretches were on average 2.6% from 12 measured ones, some of them on free surfaces. That failed our check, as it did no better between like cases than predicting no change. Against 10 measured levels of dangling bonds at Si and SiC under SiO₂, HSE06 was 0.58 eV off on average (28% of the gap). That failed our check, as it did no better between like cases than predicting no change. On Si its +1/0 levels were on average 0.31 eV too low (28%), and its 0/−1 levels 0.13 eV too high (12%). On SiC those of a C adatom over a second-layer C, which may not be the measured centre, were 2.01 eV too high (62%). On the hollow site, which was tried afterwards, its +1/0 level was 0.43 eV too low (13%), and its 0/−1 level 0.92 eV too high (28%). Against 46 measured levels of main-group defects in bulk crystals, placed in the middle of such stacks' channels, HSE06 gave a value for 43, and was 0.13 eV off on average (7% of the gap). That missed our marks, but beat predicting no change between like cases. Against 24 measured levels of transition metals placed likewise, HSE06 was 0.18 eV off on average (13% of the gap). That passed our check. Against 9 measured levels in insulators, which are less surely assigned, HSE06 gave a value for 7, and was 0.54 eV off on average (8% of the insulator's calculated gap), mostly too low. That missed our marks, but beat predicting no change between like cases. Against 36 measured valence offsets at insulators, HSE06 was 0.73 eV off on average (36% of their size), mostly too low. That missed our marks, but beat predicting no change between like cases. HSE06's isotropic hyperfine couplings were a median of 22% from 9 measured ones. That missed our marks, but beat predicting no change between like cases. For Si₃N₄ on the polar faces of GaN, the HSE06 barrier for holes from amorphous Si₃N₄ into GaN, at its (0001) face, is 0.10 eV (23%) over the median of 4 laboratories' measurements, which span 1.6 eV. For Si₃N₄ on the polar faces of GaN, the HSE06 barrier for holes from GaN into amorphous Si₃N₄, at its (000-1) face, is 0.51 eV (11% of the latter layer's calculated gap) under the median of 2 laboratories' measurements. At the nitride's K centre (a dangling bond on Si with three N behind it), HSE06 had the neutral's spin on that Si, as measured, at 6 of 6 sites, and the measured negative U at 2 of 6 sites (with no value at 1). The mean of its two levels was 1.22 eV too low (27% of the gap). This is no independent check. "}, {"for": ["25%: a dangling bond on Si, backed by three N, with Al₀.₂₅Ga₀.₇₅N"], "about": "Plane-wave PAW DFT, with waves that fade out about a cutoff of 510 eV and end at 561, the one k-point (¼, ¼, ¼) and 0.01 eV of Gaussian smearing. The meta-GGA r²SCAN and the screened hybrid HSE06 each relaxed all the atoms, at a fixed lattice. The learned potential PET-MAD proposed the forms. Each defect is in its lowest held charge, and a group such as OH is whole unless a note says otherwise. A layer's band edges are calculated apart, in the same functional on a k-mesh, and lined up by the potential at its inner atoms. They are the bulk material's, and lack a thin layer's confinement, though a monolayer's are those of the lone sheet. A crystal's have r²SCAN's shift from spin–orbit coupling, which nothing else has, and a glass's lie in the tails of its bands. Against 10 measured activation energies of H₂'s reaction with dangling bonds and of the H's loss, with zero-point terms, HSE06 was 0.35 eV off on average (16% of their size). That missed our marks, but beat predicting no change between like cases. The others' mean misses were: HISS 0.36 eV (17%), r²SCAN 0.39 eV (18%). At the Si and Ge of a channel, its barriers counted from H₂ in the gas were on average 0.33 eV too low (21%), and its energies to free an H atom 0.48 eV too high (18%). Some of the measured barriers count from H₂ dissolved in the oxide, which could move that first error by 0.1 eV (6%) either way. Those are all in Si, SiGe, SiC or SiO₂, and no other material's, passivant's or step's energy was checked. r²SCAN's anharmonic X–H stretches were on average 2.6% from 12 measured ones, some of them on free surfaces. That failed our check, as it did no better between like cases than predicting no change. Against 10 measured levels of dangling bonds at Si and SiC under SiO₂, HSE06 was 0.58 eV off on average (28% of the gap). That failed our check, as it did no better between like cases than predicting no change. On Si its +1/0 levels were on average 0.31 eV too low (28%), and its 0/−1 levels 0.13 eV too high (12%). On SiC those of a C adatom over a second-layer C, which may not be the measured centre, were 2.01 eV too high (62%). On the hollow site, which was tried afterwards, its +1/0 level was 0.43 eV too low (13%), and its 0/−1 level 0.92 eV too high (28%). Against 46 measured levels of main-group defects in bulk crystals, placed in the middle of such stacks' channels, HSE06 gave a value for 43, and was 0.13 eV off on average (7% of the gap). That missed our marks, but beat predicting no change between like cases. Against 24 measured levels of transition metals placed likewise, HSE06 was 0.18 eV off on average (13% of the gap). That passed our check. Against 9 measured levels in insulators, which are less surely assigned, HSE06 gave a value for 7, and was 0.54 eV off on average (8% of the insulator's calculated gap), mostly too low. That missed our marks, but beat predicting no change between like cases. Against 36 measured valence offsets at insulators, HSE06 was 0.73 eV off on average (36% of their size), mostly too low. That missed our marks, but beat predicting no change between like cases. HSE06's isotropic hyperfine couplings were a median of 22% from 9 measured ones. That missed our marks, but beat predicting no change between like cases. For Si₃N₄ on the polar faces of Al₀.₂₅Ga₀.₇₅N, the HSE06 barrier for holes from Al₀.₂₅Ga₀.₇₅N into amorphous Si₃N₄, at its (0001) face, is 0.83 eV (19% of the latter layer's calculated gap) under one laboratory's measurement. For Si₃N₄ on the polar faces of Al₀.₂₅Ga₀.₇₅N, the HSE06 barrier for electrons from Al₀.₂₅Ga₀.₇₅N into amorphous Si₃N₄, at its (0001) face, is 0.70 eV (94%) over one laboratory's measurement. At the nitride's K centre (a dangling bond on Si with three N behind it), HSE06 had the neutral's spin on that Si, as measured, at 6 of 6 sites, and the measured negative U at 2 of 6 sites (with no value at 1). The mean of its two levels was 1.22 eV too low (27% of the gap). This is no independent check. "}], "members": [{"member": "0%: a dangling bond on Si, backed by three N, with GaN", "note": "At mid-gap HSE06 has the charge +1 when bare, and 0 with the passivant. The stack was built round an H atom at this site, so a larger passivant may have less room than one that was there as the insulator grew. With the passivant: In HSE06's charge +2 the stack's own anions have bonded to each other (N259–N273), which takes two holes. A level that makes such a bond may be the stack's own, and the search reaches it beside only some defects. ", "HSE06": -4.37, "HISS": -4.81, "r²SCAN": -4.73}, {"member": "25%: a dangling bond on Si, backed by three N, with Al₀.₂₅Ga₀.₇₅N", "note": "At mid-gap HSE06 has the charge +1 when bare, and 0 with the passivant. The stack was built round an H atom at this site, so a larger passivant may have less room than one that was there as the insulator grew. With the passivant: In HSE06's charge +2 the stack's own anions have bonded to each other (N259–N273), which takes two holes. A level that makes such a bond may be the stack's own, and the search reaches it beside only some defects. ", "HSE06": -4.44, "HISS": -4.85, "r²SCAN": -4.81}], "agreement": {"margin": 0.05, "all methods": {"on_each_member's_sign": {"agree": 2, "disagree": 0}, "on_each_pair's_order": {"agree": 0, "disagree": 0, "too_close_to_tell": 1}}, "HISS against HSE06": {"on_each_member's_sign": {"agree": 2, "disagree": 0}, "on_each_pair's_order": {"agree": 0, "disagree": 0, "too_close_to_tell": 1}, "mean_difference": -0.425, "mean_absolute_difference_as_percent_of_the_mean_size": 9.6, "mean_absolute_difference_in_changes_between_members_as_percent_of_their_mean_size": 42.9}, "r²SCAN against HSE06": {"on_each_member's_sign": {"agree": 2, "disagree": 0}, "on_each_pair's_order": {"agree": 1, "disagree": 0}, "mean_difference": -0.365, "mean_absolute_difference_as_percent_of_the_mean_size": 8.3, "mean_absolute_difference_in_changes_between_members_as_percent_of_their_mean_size": 14.3}}}]}